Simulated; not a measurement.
{"formula": "RbNpV2O8", "space_group": "C2/m", "property": "refractive index and optical absorption", "method": {"name": "r²SCAN by independent particles, moved to HSE06's gap, without excitons, local fields, phonons or spin–orbit coupling", "program": "dft", "known_error": "We have no test on magnets, and in our tests on 54 other crystals with direct gaps over 1.2 eV, it missed the refractive index measured below the gap by 3% on average."}, "notes": ["Spin–orbit coupling, which is left out, splits a partly filled f shell, and may change the gap and this spectrum markedly.", "The onsets share the error of HSE06's gap. We have no test on such magnets, and in our tests on four magnetic dioxides of actinides HSE06 missed the measured gap by 0.3 eV on average.", "The remaining notes are on the crystal's structure and ground state.", "A partly filled 5f shell has several states in r²SCAN, and a calculation can end in one that is up to 0.1 eV per atom above the lowest, with another gap and another ranking of the magnetic orders.", "The ground state's moments on neptunium are the spins alone, without the orbital moments that spin–orbit coupling brings. The real moments on neptunium, and their order, may be quite different, or they may vanish.", "r²SCAN puts the filled 5f levels of neptunium too high and the empty ones too low, so the real gap may be much wider than r²SCAN's, as it was by 1.5 to 2 eV in our tests of three dioxides.", "With spin–orbit coupling a gap in r²SCAN is usually too narrow, so it needn't be nearer the real one than the gap without.", "r²SCAN can choose the wrong magnetic order, or give one to a crystal that really has none."], "caution": "Some of these results are doubtful; see the notes after them.", "structure": {"cell": {"a": 9.297, "b": 5.854, "c": 8.239, "beta": 93.96}, "sites": [["Rb", "2a", 0, 0, 0], ["Np", "2c", 0, 0, 0.5], ["V", "4i", 0.3664, 0, 0.7129], ["O", "4i", 0.2186, 0, 0.5672], ["O", "4i", 0.3136, 0, 0.8952], ["O", "8j", 0.0328, 0.2538, 0.316]], "relaxed_in": "r²SCAN", "starting_structure": "a calculated one from the Alexandria database"}, "values": {"refractive_index_at_long_wavelengths": 1.86, "electronic_permittivity": 3.48, "refractive_index_at_589_nm": 1.92, "refractive_index_at_589_nm_by_polarisation": {"at 46° from c": 1.9, "along b": 1.92, "at 42° from a": 1.93}, "birefringence_at_long_wavelengths": 0.033, "birefringence_at_589_nm": 0.026, "abbe_number": 20, "onset_of_direct_absorption_at_1_per_μm_eV": 3.17, "onset_above_band_gap_eV": 0.35, "onset_of_direct_absorption_at_10_per_μm_eV": 3.51, "direct_absorption_at_589_nm_per_μm": 0, "efficiency_of_an_ideal_solar_cell_0.5_μm_thick_by_direct_absorption_percent": 3.5}, "ground_state": {"method": "r²SCAN", "program": "dft", "energy_above_hull_meV_per_atom": 21, "magnetic_order": "ferromagnetic", "kind_of_order_is_decided_in_this_method": false}, "notes_on_the_results": {"notes": ["Every transition is moved up by 2.05 eV, which makes the least direct gap 2.89 eV, as in HSE06. The band gap in HSE06 is 2.82 eV, and without phonons nothing is absorbed between the two.", "The transition across r²SCAN's least direct gap, at Γ, is forbidden or nearly so: its Kane energy 2|p|²/m is under 0.01 eV. No transition at that point up to 3.0 eV higher has a mean Kane energy of 1 eV.", "Some polarisation reaches 1 per μm at 2.96 eV, and at 4.58 eV all of them do, a spread of 1.62 eV. The first polarisation lies nearly perpendicular to the bc plane and the last at 34° from c, 61° apart. In between, the strongest absorption falls back to 0.61 per μm, at 4.27 eV.", "Up to 10 eV, the mean ε₂, smoothed by 0.1 eV, has peaks of 0.66 at 3.5 eV, 4.0 at 6.8 eV and 4.8 at 9.1 eV.", "Sunlight (AM1.5G) offers 3.0 mA/cm² above the band gap of 2.82 eV, of which a film 500 nm thick on a mirror, with no reflection at its front, absorbs 1.5 by direct transitions. With only the radiative loss of a perfect absorber with that gap, a film's efficiency would be 3.5%. That is as uncertain as the absorption near the edge.", "The shift exceeds the gap that it corrects, so the strength of the absorption near the edge is uncertain. Where that absorption is strong, the index is uncertain too, even at long wavelengths. In a magnet one shift for all transitions is crude, and those within an ion's own shell, which colour many such crystals, are missing. With Np, spin–orbit coupling could lower the edge by anything from almost nothing to about 1.2 eV, and no value from this spectrum is corrected for that. If p, d or f levels of Np form a band edge, spin–orbit coupling mixes them, which can brighten a weak or forbidden transition, though not one that parity forbids, and can shrink the spread between polarisations. r²SCAN misplaces the f levels of Np, so the transitions from or to them are unreliable.", "The remaining notes are on the crystal's structure and ground state.", "The magnetic order is undecided, since the lowest states are too close to rank with confidence."]}, "run_times": {"this_property": ["HSE06 single point with band energies, 2 runs (12 atoms, 36 k-points, bands at 5 k-points, spin-polarised): 1.9 to 2.3 min each on 16 vCPUs (AMD EPYC).", "PBEsol+U single point, 2 runs (12 atoms, 16 k-points, spin-polarised): 10 to 18 s each on 4 vCPUs (Intel Xeon).", "PBEsol+U search for the lowest filling of the orbitals (12 atoms, 16 k-points, spin-polarised, light settings): 37 s on 4 vCPUs (Intel Xeon).", "r²SCAN single point with independent-particle optics, 2 runs (12 atoms, 196 k-points, spin-polarised): 55 s (1 k-point for the optics, 39 empty bands) and 3.0 min (67 empty bands, k·p interpolation between the k-points) on 16 vCPUs.", "Together these used 2.2 vCPU-hours."]}}